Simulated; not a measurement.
{"material": "amorphous Si₂Tb₂O₇ on monolayer WSe₂", "family": "amorphous insulators on monolayer channels", "design": {"channel": "WSe2", "host": "Si", "guest": "Tb", "share": 0.5, "nitrogen": 0}, "what": "one periodic stack of amorphous Si₂Tb₂O₇ and monolayer WSe₂, with two interfaces", "formula": "Tb22W12H8O81Se24Si22", "method": "A stack is periodic, with one perfect trigonal prismatic sheet of 12 formula units between the two faces of a film of the insulator. The film was melted and quenched alone by the learned potential PET-MAD, with every mass set to 25 u, and four hydrogens on each face, which extra anions balance (two H₂O in an oxide). Restraints kept it within 21 Å, the anions apart, and each hydrogen on an anion near its face. That potential, with D3's dispersion, laid the sheet on the film and set the stack's height. Then r²SCAN+rVV10 relaxed its atoms for up to about eight steps at Γ, and r²SCAN at one other k-point lined up the sheet and the film's middle by the potentials at their atoms. The insulator's edges are medians over 6 cells of the glass alone, which PET-MAD quenched and r²SCAN relaxed. They are from PBE0 with 1/ε∞ of exact exchange, in one snapshot of PET-MAD's zero-point and 300 K vibrations. The sheet is cut from the 2H crystal, as r²SCAN+rVV10 relaxes that. Its edges are the free sheet's in HSE06, each moved as spin–orbit coupling moves r²SCAN's. The code is our DFT code, but for the crystal, the spin–orbit shifts and the glass's ε∞, which are VASP's.", "check_against_measurements": {"summary": "This method failed its check, against 20 barriers for holes by photoemission on MoS₂ and WS₂ of one or more layers. A change of insulator was 1.31 eV off (root mean square), where 0.5 was allowed and predicting no change gives 1.28. The values were 1.0 eV off, and the worst, one each of TiO₂ and ZnO, 2.5 eV. Three changes of channel on silica were 0.95 eV off, against 0.57. Six conduction edges by internal photoemission were from 0.4 eV too low to 1.4 eV too high. These figures are from before hydrogen was tethered to the anions in the melt. The channel's gap, which the barrier for electrons subtracts, is unchecked, as are the density, the permittivity and the bonds.", "properties": {}}, "known_limit": "Where our DFT code holds a lanthanide's 4f shell in the core, it uses pslibrary's PAW files with an added f projector. That projector was set by agreement with VASP, so a repeat in VASP isn't wholly independent.", "caveats": ["The barriers rest on the dipoles of the film's faces, which the potential and the assumed amount of hydrogen set, and the standard errors leave that out. The potential feels no long-range field, and nothing keeps a film unpolarised. So a stack's barriers are for the film's middle, between faces whose own can differ by 2 eV. An insulator that is grown on a sheet may meet it quite differently, and its screening of the sheet's gap isn't included.", "A stack has a gap if r²SCAN gives it over 0.3 eV at its one k-point. The others are averaged in, and the mean is unsound if they are the majority.", "The learned potential treated Tb as Y. DFT has Tb with its 4f shell in the core, so the edges leave out any 4f levels.", "By our own rule, a cell is partly crystallised if its cations' strongest Bragg peak is over half a perfect crystal's. Glassy ones have 0.15 to 0.4 of it, and some lie between.", "The hybrid's gaps of these glasses can miss those of real films by about 2 eV either way. Silica's is 9.9 eV against a measured 8.9 (Afanas'ev and Stesmans, 2000).", "The quick quench leaves defects in some films, such as molecules of water, or silicon with under four anions."], "against_photoemission": "This very pair wasn't compared. In the check's SiO₂ on multilayer WSe₂, the insulator's conduction edge over the channel's valence edge is 0.41 eV below one group's measured value. This design may miss by another amount.", "this_stack": {"electron_barrier_ev": 2.225, "hole_barrier_ev": 3.253, "r2scan_gap_at_one_k_point_ev": 2.286}, "mean_of_all_stacks": {"electron_barrier_ev": 2.011, "hole_barrier_ev": 3.469, "percent_with_a_gap": 100.0}, "partly_crystallised": false, "strongest_bragg_peak_of_the_cations": 0.236, "closest_pair_across_without_hydrogen": {"atoms": "Se–O", "angstrom": 3.24}, "hydrogens_on_no_anion": 0, "quench_ps": 14.4, "structure_from_learned_potential": {"lattice_angstrom": [[11.424, 0.0, 0.0], [-5.712, 9.894, 0.0], [0.0, 0.0, 26.099]], "sites_fractional": [["W", 0.1648, 0.6678, 0.0689], ["Se", 0.8317, 0.3347, 0.0042], ["Se", 0.8321, 0.3352, 0.1322], ["W", 0.3317, 0.0011, 0.0686], ["Se", 0.999, 0.6677, 0.0045], ["Se", 0.9971, 0.6679, 0.1319], ["W", 0.1647, 0.1685, 0.0683], ["Se", 0.832, 0.8355, 0.0047], ["Se", 0.8312, 0.8355, 0.1312], ["W", 0.3305, 0.5012, 0.0688], ["Se", 0.9987, 0.1689, 0.0043], ["Se", 0.998, 0.1685, 0.1319], ["W", 0.4974, 0.8355, 0.0691], ["Se", 0.165, 0.5017, 0.0046], ["Se", 0.1644, 0.501, 0.1325], ["W", 0.4986, 0.335, 0.0685], ["Se", 0.1658, 0.0017, 0.0047], ["Se", 0.1641, 0.0009, 0.1317], ["W", 0.665, 0.6678, 0.0683], ["Se", 0.3318, 0.3353, 0.0048], ["Se", 0.3316, 0.3347, 0.1321], ["W", 0.8318, 0.003, 0.0681], ["Se", 0.4972, 0.6685, 0.0056], ["Se", 0.4987, 0.6684, 0.1321], ["W", 0.6653, 0.1692, 0.0686], ["Se", 0.3313, 0.8343, 0.005], ["Se", 0.3309, 0.8352, 0.133], ["W", 0.8317, 0.501, 0.0682], ["Se", 0.4983, 0.1681, 0.0047], ["Se", 0.4981, 0.1682, 0.1322], ["W", 0.9983, 0.8344, 0.068], ["Se", 0.6651, 0.5011, 0.0045], ["Se", 0.6656, 0.5022, 0.1321], ["W", 0.9982, 0.3351, 0.0682], ["Se", 0.6637, 0.0022, 0.0053], ["Se", 0.6656, 0.0025, 0.1323], ["O", 0.8249, 0.3698, 0.6955], ["O", 0.3823, 0.1685, 0.4263], ["O", 0.4369, 0.0993, 0.7696], ["O", 0.7978, 0.3826, 0.5566], ["Si", 0.9275, 0.5299, 0.7059], ["O", 0.5, 0.275, 0.69], ["O", 0.3597, 0.9593, 0.8907], ["O", 0.2221, 0.9564, 0.4918], ["Si", 0.79, 0.9337, 0.4342], ["Si", 0.4729, 0.1268, 0.7108], ["Tb", 0.4738, 0.7334, 0.7235], ["O", 0.0331, 0.7157, 0.5388], ["Si", 0.6123, 0.7855, 0.8704], ["Tb", 0.5358, 0.5582, 0.338], ["O", 0.9264, 0.9912, 0.4012], ["O", 0.9361, 0.2715, 0.4211], ["O", 0.3269, 0.8715, 0.5908], ["O", 0.9558, 0.3211, 0.7897], ["O", 0.1002, 0.4045, 0.6723], ["O", 0.4528, 0.74, 0.8768], ["O", 0.1799, 0.8656, 0.3725], ["O", 0.8321, 0.5963, 0.712], ["O", 0.2766, 0.6612, 0.6509], ["O", 0.3563, 0.7723, 0.7768], ["O", 0.0817, 0.7348, 0.2627], ["Tb", 0.4446, 0.069, 0.4918], ["Tb", 0.2829, 0.455, 0.556], ["O", 0.0189, 0.0261, 0.5533], ["O", 0.9494, 0.6247, 0.3714], ["Tb", 0.4078, 0.4043, 0.7113], ["O", 0.5653, 0.3073, 0.5015], ["Si", 0.1227, 0.5355, 0.6399], ["Tb", 0.8013, 0.184, 0.7375], ["O", 0.2729, 0.1403, 0.2507], ["O", 0.8562, 0.8015, 0.6577], ["O", 0.1187, 0.4981, 0.5801], ["Si", 0.5579, 0.547, 0.6033], ["O", 0.1514, 0.2815, 0.2833], ["Si", 0.1059, 0.7071, 0.3867], ["O", 0.4567, 0.7445, 0.3734], ["Tb", 0.8495, 0.6857, 0.5848], ["Tb", 0.3363, 0.6903, 0.4469], ["O", 0.6898, 0.2084, 0.378], ["O", 0.9923, 0.8265, 0.451], ["Si", 0.7858, 0.0698, 0.8511], ["Tb", 0.1529, 0.0423, 0.4179], ["Si", 0.094, 0.8081, 0.4879], ["O", 0.8093, 0.0583, 0.5827], ["Si", 0.066, 0.2969, 0.457], ["O", 0.4495, 0.8965, 0.4653], ["O", 0.1377, 0.2371, 0.6124], ["O", 0.2277, 0.0472, 0.5991], ["O", 0.4577, 0.0825, 0.3181], ["O", 0.8083, 0.955, 0.4963], ["Si", 0.9061, 0.0701, 0.5375], ["O", 0.4094, 0.5592, 0.4714], ["O", 0.6534, 0.6836, 0.8969], ["O", 0.8449, 0.81, 0.7579], ["Si", 0.7715, 0.1869, 0.4231], ["O", 0.8407, 0.3972, 0.8646], ["O", 0.7659, 0.7205, 0.342], ["O", 0.1061, 0.47, 0.8633], ["Tb", 0.5649, 0.9737, 0.3446], ["O", 0.8636, 0.0209, 0.8096], ["O", 0.6299, 0.786, 0.8081], ["Tb", 0.748, 0.9214, 0.6444], ["O", 0.6859, 0.7747, 0.4318], ["O", 0.72, 0.0241, 0.4167], ["O", 0.3491, 0.532, 0.7509], ["Tb", 0.42, 0.3629, 0.4668], ["O", 0.6124, 0.1299, 0.6925], ["Tb", 0.8759, 0.9384, 0.3176], ["O", 0.7601, 0.6632, 0.5119], ["O", 0.199, 0.2553, 0.7086], ["O", 0.1979, 0.6392, 0.3682], ["O", 0.1687, 0.2511, 0.4356], ["O", 0.3603, 0.8136, 0.2974], ["O", 0.3416, 0.5579, 0.3055], ["O", 0.9889, 0.2176, 0.5106], ["Tb", 0.2587, 0.9398, 0.2947], ["O", 0.0076, 0.5796, 0.6487], ["Si", 0.7847, 0.7066, 0.7084], ["O", 0.4978, 0.4976, 0.5458], ["O", 0.7028, 0.9291, 0.7278], ["O", 0.7123, 0.2045, 0.4787], ["Tb", 0.0033, 0.5128, 0.5163], ["O", 0.6213, 0.641, 0.7085], ["Si", 0.1701, 0.1386, 0.5749], ["O", 0.1261, 0.6988, 0.4521], ["Tb", 0.1887, 0.5524, 0.788], ["O", 0.3536, 0.0107, 0.6746], ["O", 0.6669, 0.4995, 0.6179], ["O", 0.0412, 0.5783, 0.7479], ["Si", 0.7683, 0.8887, 0.7753], ["O", 0.5759, 0.4727, 0.4068], ["O", 0.3955, 0.6927, 0.5576], ["O", 0.7179, 0.9698, 0.3041], ["O", 0.1403, 0.4545, 0.4768], ["Si", 0.7194, 0.3466, 0.5011], ["O", 0.8917, 0.2053, 0.8808], ["Tb", 0.5416, 0.2773, 0.3562], ["Si", 0.2396, 0.2134, 0.3014], ["O", 0.8253, 0.4687, 0.4645], ["Tb", 0.6624, 0.3008, 0.6322], ["O", 0.6755, 0.0813, 0.8158], ["O", 0.6531, 0.7137, 0.5962], ["O", 0.9295, 0.1411, 0.6823], ["O", 0.4172, 0.4894, 0.6349], ["O", 0.6517, 0.4621, 0.3043], ["Tb", 0.8552, 0.6284, 0.2961], ["Si", 0.087, 0.2516, 0.6718], ["O", 0.5216, 0.8405, 0.6427], ["Si", 0.3858, 0.772, 0.6081], ["O", 0.4878, 0.1291, 0.5845], ["Tb", 0.4447, 0.9586, 0.8205], ["O", 0.7081, 0.9404, 0.8905], ["O", 0.3761, 0.3207, 0.3296], ["Si", 0.3506, 0.0173, 0.6131], ["O", 0.1459, 0.0689, 0.3308], ["Si", 0.9549, 0.3539, 0.8504], ["Si", 0.3357, 0.6827, 0.3298], ["Tb", 0.5984, 0.7133, 0.5122], ["O", 0.9051, 0.8243, 0.2549], ["Tb", 0.7903, 0.6402, 0.4292], ["O", 0.267, 0.2491, 0.5333], ["H", 0.9714, 0.8454, 0.2285], ["H", 0.1195, 0.6902, 0.243], ["H", 0.3276, 0.1985, 0.2232], ["H", 0.2001, 0.3795, 0.2899], ["H", 0.8633, 0.4854, 0.8527], ["H", 0.3186, 0.0026, 0.9085], ["H", 0.4125, 0.7146, 0.9103], ["H", 0.7244, 0.7229, 0.9223]]}, "structure_after_r2scan": {"lattice_angstrom": [[11.424, 0.0, 0.0], [-5.712, 9.894, 0.0], [0.0, 0.0, 26.099]], "sites_fractional": [["W", 0.1121, 0.6536, 0.0814], ["Se", 0.7799, 0.3206, 0.0162], ["Se", 0.7789, 0.3203, 0.1446], ["W", 0.2789, 0.9867, 0.0805], ["Se", 0.946, 0.6534, 0.0169], ["Se", 0.9435, 0.6523, 0.145], ["W", 0.1118, 0.1539, 0.0805], ["Se", 0.7796, 0.8207, 0.0168], ["Se", 0.7778, 0.8205, 0.1441], ["W", 0.2787, 0.4879, 0.0809], ["Se", 0.9458, 0.1545, 0.0163], ["Se", 0.9454, 0.1535, 0.1448], ["W", 0.4458, 0.821, 0.081], ["Se", 0.1122, 0.4879, 0.0168], ["Se", 0.1122, 0.487, 0.1453], ["W", 0.4454, 0.3209, 0.0802], ["Se", 0.1121, 0.9868, 0.0166], ["Se", 0.1123, 0.9872, 0.1442], ["W", 0.6116, 0.6537, 0.0804], ["Se", 0.2782, 0.321, 0.0165], ["Se", 0.2788, 0.3209, 0.1443], ["W", 0.779, 0.9879, 0.0803], ["Se", 0.4448, 0.6543, 0.0167], ["Se", 0.4459, 0.6541, 0.145], ["W", 0.6134, 0.1539, 0.0802], ["Se", 0.2782, 0.8194, 0.017], ["Se", 0.2797, 0.8214, 0.1454], ["W", 0.7783, 0.4864, 0.0805], ["Se", 0.4456, 0.1534, 0.0163], ["Se", 0.4474, 0.1543, 0.1435], ["W", 0.9453, 0.8198, 0.0807], ["Se", 0.6122, 0.4873, 0.0163], ["Se", 0.6118, 0.4872, 0.1445], ["W", 0.946, 0.3207, 0.0808], ["Se", 0.6119, 0.9867, 0.0163], ["Se", 0.6132, 0.9879, 0.1447], ["O", 0.8433, 0.3746, 0.6934], ["O", 0.3951, 0.1719, 0.4211], ["O", 0.4478, 0.0994, 0.7662], ["O", 0.8112, 0.4033, 0.5528], ["Si", 0.9439, 0.5354, 0.7029], ["O", 0.5141, 0.2755, 0.6865], ["O", 0.3661, 0.9357, 0.8916], ["O", 0.2398, 0.9577, 0.4871], ["Si", 0.807, 0.9394, 0.432], ["Si", 0.4867, 0.1273, 0.7075], ["Tb", 0.4848, 0.7368, 0.7153], ["O", 0.049, 0.7181, 0.5341], ["Si", 0.6239, 0.7998, 0.8727], ["Tb", 0.5467, 0.5616, 0.3318], ["O", 0.9413, 0.9949, 0.3982], ["O", 0.9519, 0.2842, 0.4177], ["O", 0.3438, 0.8814, 0.5839], ["O", 0.9699, 0.3309, 0.7891], ["O", 0.1147, 0.4125, 0.6674], ["O", 0.4721, 0.7802, 0.8734], ["O", 0.1871, 0.8655, 0.3673], ["O", 0.8451, 0.5982, 0.71], ["O", 0.2914, 0.6693, 0.6438], ["O", 0.3755, 0.7799, 0.7713], ["O", 0.0958, 0.7163, 0.2654], ["Tb", 0.461, 0.0754, 0.4818], ["Tb", 0.2977, 0.4627, 0.5505], ["O", 0.036, 0.0325, 0.5511], ["O", 0.9602, 0.623, 0.3677], ["Tb", 0.4248, 0.409, 0.7084], ["O", 0.5764, 0.3113, 0.4957], ["Si", 0.1358, 0.5422, 0.6345], ["Tb", 0.8182, 0.1888, 0.7362], ["O", 0.2946, 0.1465, 0.2491], ["O", 0.8723, 0.8027, 0.6545], ["O", 0.1295, 0.5035, 0.5749], ["Si", 0.5707, 0.5521, 0.6013], ["O", 0.1643, 0.2839, 0.2766], ["Si", 0.1178, 0.7073, 0.3815], ["O", 0.4633, 0.7204, 0.3675], ["Tb", 0.8627, 0.6774, 0.582], ["Tb", 0.3508, 0.6919, 0.4406], ["O", 0.6971, 0.21, 0.379], ["O", 0.0062, 0.8304, 0.4475], ["Si", 0.8079, 0.077, 0.8504], ["Tb", 0.1651, 0.0433, 0.4124], ["Si", 0.1089, 0.8113, 0.4834], ["O", 0.8264, 0.0656, 0.5796], ["Si", 0.0808, 0.3006, 0.4522], ["O", 0.4633, 0.9124, 0.4393], ["O", 0.1535, 0.2461, 0.6083], ["O", 0.2502, 0.0613, 0.5953], ["O", 0.465, 0.0789, 0.3173], ["O", 0.8258, 0.9535, 0.4946], ["Si", 0.9222, 0.0739, 0.5344], ["O", 0.4248, 0.5626, 0.4683], ["O", 0.6196, 0.6801, 0.9067], ["O", 0.8578, 0.8129, 0.7555], ["Si", 0.7872, 0.1951, 0.4223], ["O", 0.8675, 0.4069, 0.869], ["O", 0.7803, 0.7201, 0.3379], ["O", 0.1303, 0.4761, 0.8614], ["Tb", 0.5622, 0.9661, 0.3511], ["O", 0.8799, 0.0267, 0.8067], ["O", 0.6518, 0.7902, 0.8117], ["Tb", 0.7658, 0.9257, 0.6416], ["O", 0.7, 0.7812, 0.4277], ["O", 0.741, 0.0344, 0.4186], ["O", 0.364, 0.5379, 0.7468], ["Tb", 0.4311, 0.3668, 0.4609], ["O", 0.6284, 0.1326, 0.6911], ["Tb", 0.8854, 0.9385, 0.3149], ["O", 0.7739, 0.6601, 0.5079], ["O", 0.2146, 0.2634, 0.7045], ["O", 0.2093, 0.6378, 0.3642], ["O", 0.1819, 0.2543, 0.4299], ["O", 0.3731, 0.8144, 0.2964], ["O", 0.3444, 0.5538, 0.295], ["O", 0.0019, 0.2188, 0.5053], ["Tb", 0.2674, 0.9383, 0.2892], ["O", 0.0197, 0.5849, 0.6447], ["Si", 0.8001, 0.7106, 0.7055], ["O", 0.5115, 0.5021, 0.5438], ["O", 0.7131, 0.9284, 0.7268], ["O", 0.7321, 0.214, 0.4789], ["Tb", 0.0168, 0.5159, 0.509], ["O", 0.6369, 0.6476, 0.7051], ["Si", 0.1873, 0.1478, 0.5712], ["O", 0.1401, 0.7016, 0.4471], ["Tb", 0.208, 0.5619, 0.7857], ["O", 0.3715, 0.0128, 0.6694], ["O", 0.6748, 0.4998, 0.6172], ["O", 0.0618, 0.5881, 0.7433], ["Si", 0.7808, 0.8903, 0.7745], ["O", 0.5883, 0.4775, 0.4011], ["O", 0.4107, 0.7051, 0.5494], ["O", 0.7179, 0.9587, 0.3095], ["O", 0.1592, 0.4579, 0.473], ["Si", 0.7316, 0.3558, 0.4974], ["O", 0.917, 0.2123, 0.8792], ["Tb", 0.5543, 0.2799, 0.3508], ["Si", 0.2517, 0.2176, 0.2974], ["O", 0.836, 0.4715, 0.4584], ["Tb", 0.6792, 0.305, 0.63], ["O", 0.6937, 0.0867, 0.8167], ["O", 0.6702, 0.7176, 0.593], ["O", 0.9457, 0.1482, 0.6794], ["O", 0.4307, 0.5008, 0.6328], ["O", 0.6617, 0.4623, 0.2981], ["Tb", 0.87, 0.627, 0.2909], ["Si", 0.1028, 0.2603, 0.6677], ["O", 0.5381, 0.848, 0.6352], ["Si", 0.4015, 0.7812, 0.601], ["O", 0.5101, 0.1384, 0.5808], ["Tb", 0.461, 0.961, 0.8179], ["O", 0.7366, 0.9508, 0.8916], ["O", 0.3859, 0.3258, 0.3268], ["Si", 0.371, 0.0272, 0.6079], ["O", 0.1561, 0.0733, 0.3264], ["Si", 0.9774, 0.3618, 0.8503], ["Si", 0.3437, 0.6759, 0.3236], ["Tb", 0.6172, 0.7152, 0.5086], ["O", 0.9334, 0.8304, 0.2539], ["Tb", 0.8033, 0.6431, 0.423], ["O", 0.2798, 0.2562, 0.5285], ["H", 0.9843, 0.8533, 0.2224], ["H", 0.1368, 0.6638, 0.2557], ["H", 0.3651, 0.2054, 0.2258], ["H", 0.2145, 0.3834, 0.2808], ["H", 0.895, 0.4995, 0.8618], ["H", 0.3173, 0.9786, 0.9023], ["H", 0.4315, 0.7915, 0.9041], ["H", 0.7001, 0.6784, 0.9159]]}, "definitions": "The barrier for holes is the channel's valence edge less the insulator's, and that for electrons is the insulator's conduction edge less the channel's. By our own rule, the glass's valence edge passes over one filled level for every 20 anions, which in oxides usually puts it 0.2 to 0.7 eV under the highest, and with nitrogen can put it further. Its conduction edge passes over up to as many empty levels that are spread over fewer than ten atoms.", "run_times": ["r²SCAN and HSE06 on the channel in our DFT code, 2 runs (3 to 12 atoms): 24 to 45 s each on 16 vCPUs (AMD EPYC, Intel Xeon).", "melt, quench and vibrations of the glass with PET-MAD, 6 runs (110 atoms): 1,655 to 3,302 s each on 4 vCPUs (AMD EPYC).", "r²SCAN relaxation of the glass in our DFT code, 6 runs (110 atoms): 213 to 869 s each on 16 vCPUs (AMD EPYC, Intel Xeon).", "levels of the glass in our DFT code, once with HSE06 and twice with dielectric-dependent PBE0, 6 runs (110 atoms): 219 to 631 s each on 16 vCPUs (AMD EPYC, Intel Xeon).", "melt and quench of the film with PET-MAD, 16 runs (133 atoms): 853 to 1,870 s each on 4 vCPUs (AMD EPYC, Intel Xeon).", "relaxation of the sheet on the film with PET-MAD and D3, 16 runs (169 atoms): 360 to 782 s each on 4 vCPUs (AMD EPYC).", "r²SCAN+rVV10 relaxation of the stack in our DFT code, 16 runs (169 atoms): 88 to 264 s each on 16 vCPUs (AMD EPYC, Intel Xeon)."]}